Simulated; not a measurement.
{"formula": "LaIrF6", "space_group": "P-31c", "property": "effective masses", "method": {"name": "r²SCAN without spin–orbit coupling or phonons, as the bare bands' conductivity masses, averaged over each edge's carriers at 300 K", "program": "The DFT code and BoltzTraP2 26.3.1"}, "notes": ["A carrier's mass is the harmonic mean over directions.", "The distance to the next band is the least at one k-point, among the states within 0.1 eV of the edge.", "Spin–orbit coupling on its heavy atoms can change the masses markedly.", "Values are capped at 50 mₑ. A heavier mass is only rough, and the interpolation's noise can make it far too light.", "Coordinates of k are in the reciprocal axes of the conventional cell.", "The remaining notes are on the crystal's structure and ground state.", "In our tests on compounds of Rh, Ir, Pd, Pt or Au with oxygen or a halogen, the gap in r²SCAN was typically 30 to 50% narrower than HSE06's, which may itself be too wide.", "With spin–orbit coupling a gap in r²SCAN is usually too narrow, so it needn't be nearer the real one than the gap without."], "caution": "Some of these results are doubtful; see the notes after them.", "values": {"electron_mass_mₑ": 8.9, "electron_masses_by_direction_mₑ": {"in the ab plane": 11, "along c": 6.5}, "electron_density_of_states_mass_mₑ": 22, "effective_density_of_conduction_states_at_300_K_per_cm3": 2.7e+21, "conduction_bottom_at": "near k = (0.19, 0.19, 0.26)", "distance_to_the_next_conduction_band_eV": 0.0, "hole_mass_mₑ": 24, "hole_masses_by_direction_mₑ": {"in the ab plane": "over 50", "along c": 9.0}, "hole_density_of_states_mass_mₑ": 39, "effective_density_of_valence_states_at_300_K_per_cm3": 6.1e+21, "valence_top_at": "M", "distance_to_the_next_valence_band_eV": 0.0}, "structure": {"cell": {"a": 5.308, "c": 10.363}, "sites": [["La", "2c", "1/3", "2/3", 0.25], ["Ir", "2b", 0, 0, 0], ["F", "12i", -0.0108, 0.2949, 0.1174]], "relaxed_in": "r²SCAN", "starting_structure": "a calculated one from the Alexandria database"}, "ground_state": {"method": "r²SCAN", "program": "dft", "energy_above_hull_meV_per_atom": 92, "magnetic_order": "none"}, "notes_on_the_results": {"notes": ["The conduction band comes within 0.02 eV of its bottom at M too.", "Holes, whose edge lies at M: 150 mₑ in the ab plane and 9.00 along c, with a harmonic mean of 24.2. Their density-of-states mass, with all bands and valleys, is 39.1 mₑ. At the edge's own wavevector, the next band lies 0.03 eV lower. Among the states within 0.1 eV of the edge, that vertical distance falls to zero.", "With spin–orbit coupling the valence top is at Γ, so the holes' masses may differ from these."], "on_the_method": {"known_error": "We have no test on bands as narrow as its electrons' and holes', whose masses depend strongly on the functional, and whose real carriers often hop as small polarons."}}, "run_times": {"this_property": ["r²SCAN single point with band energies, 2 runs (16 atoms, 48 k-points): 7 s (bands at 2 k-points) and 11 s (bands at 35 k-points) on 4 vCPUs (AMD EPYC).", "r²SCAN single point with band energies, 4 runs (16 atoms, 48 k-points): from 8 s (bands at 140 k-points) to 22 s (bands at 320 k-points) on 16 vCPUs (AMD EPYC), summing to 64 s.", "BoltzTraP2, band interpolation and Boltzmann transport (16 atoms, 10 bands, 347 irreducible k-points): 7 s on 4 vCPUs (AMD EPYC).", "Together these used 19 vCPU-minutes."]}}